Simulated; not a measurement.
{"formula": "TiNiSi", "space_group": "Pnma", "property": "Seebeck coefficient against doping and temperature", "of": {"carriers": "electrons"}, "method": {"name": "Boltzmann equation at a constant relaxation time, on r²SCAN's bands with spin–orbit coupling", "program": "The DFT code and BoltzTraP2 26.3.1", "known_error": "In our tests on six undoped semimetals at 300 K, it had the wrong sign in four, and missed the measured coefficients by 9 to 177 μV/K. In later tests with the DFT code on ScAs and WSi₂, whose bands overlap by over 1 eV, it had the right signs, and missed their small coefficients by up to 7 μV/K. Our only test on a doped crystal whose bands overlap by over 0.1 eV in r²SCAN was Cu₃SbSe₄, which is really a semiconductor, and there it missed measured coefficients by up to 340 μV/K."}, "notes": ["BoltzTraP2 interpolated the bands from 753 k-points that symmetry leaves distinct, and misses further points near the edges by about 2 meV.", "Each mass is that of one parabolic band with as many electrons and the same conductivity or Seebeck coefficient. Those are of the electrons alone, and count the undoped crystal's own among them.", "The values without an axis are for grains of all orientations side by side.", "While one sign of carrier conducts, the coefficient depends on how the relaxation time changes with energy, and not on its length. The second set of values has scattering in proportion to the density of states, which in doped crystals missed measurements by more, nearly always falling short, and sometimes had the wrong sign. Among undoped semimetals it had the measured sign in CoSi, NbP, NbAs, TaAs and ScAs, but on r²SCAN's bands not in Fe₂VAl.", "Doping only moves the Fermi level in the static crystal's bands, which is crude at 10²¹ per cm³. Phonon drag and polarons are left out, and whether the crystal can be so doped or so heated isn't calculated."], "caution": "Some of these results are doubtful; see the notes after them.", "structure": {"cell": {"a": 6.128, "b": 3.642, "c": 6.967}, "sites": [["Ti", "4c", 0.0218, 0.25, 0.1814], ["Ni", "4c", 0.1401, 0.25, 0.5603], ["Si", "4c", 0.2667, 0.25, 0.8787]], "relaxed_in": "r²SCAN", "starting_structure": "a measured one from the Crystallography Open Database"}, "values": {"net_doping_per_cm3": [1e+18, 1e+19, 1e+20, 1e+21], "seebeck_coefficient_microvolt_per_K": {"300 K": [-26, -26, -30, -43], "600 K": [-30, -30, -36, -71], "900 K": [-32, -33, -36, -64]}, "seebeck_coefficient_with_scattering_by_density_of_states_microvolt_per_K": {"300 K": [-29, -28, -25, 16], "600 K": [-30, -30, -27, 4], "900 K": [-26, -25, -24, -8]}, "seebeck_coefficient_by_axis_microvolt_per_K": {"a": {"300 K": [18, 17, 12, -58], "600 K": [3, 2, -5, -73], "900 K": [-23, -23, -27, -64]}, "b": {"300 K": [-30, -31, -32, -32], "600 K": [-27, -28, -32, -52], "900 K": [-13, -13, -16, -39]}, "c": {"300 K": [-55, -55, -56, -49], "600 K": [-58, -59, -65, -93], "900 K": [-64, -64, -68, -92]}}, "conductivity_over_relaxation_time_1e18_per_ohm_m_s": {"300 K": [21, 21, 22, 36], "600 K": [27, 27, 27, 35], "900 K": [34, 34, 34, 39]}, "conductivity_over_relaxation_time_by_axis_1e18_per_ohm_m_s": {"a": {"300 K": [15, 15, 15, 18], "600 K": [19, 19, 19, 22], "900 K": [25, 25, 25, 27]}, "b": {"300 K": [30, 30, 32, 50], "600 K": [36, 36, 37, 46], "900 K": [44, 44, 44, 48]}, "c": {"300 K": [18, 18, 20, 40], "600 K": [25, 25, 26, 38], "900 K": [34, 34, 35, 41]}}, "undoped_seebeck_coefficient_microvolt_per_K": {"300 K": -26, "600 K": -30, "900 K": -32}, "undoped_seebeck_coefficient_with_scattering_by_density_of_states_microvolt_per_K": {"300 K": -29, "600 K": -30, "900 K": -26}, "undoped_seebeck_coefficient_by_axis_microvolt_per_K": {"a": {"300 K": 18, "600 K": 3, "900 K": -23}, "b": {"300 K": -30, "600 K": -27, "900 K": -13}, "c": {"300 K": -55, "600 K": -58, "900 K": -64}}, "undoped_conductivity_over_relaxation_time_1e18_per_ohm_m_s": {"300 K": 21, "600 K": 27, "900 K": 34}, "undoped_conductivity_over_relaxation_time_by_axis_1e18_per_ohm_m_s": {"a": {"300 K": 15, "600 K": 19, "900 K": 25}, "b": {"300 K": 30, "600 K": 36, "900 K": 44}, "c": {"300 K": 18, "600 K": 25, "900 K": 34}}, "undoped_carriers_of_each_sign_per_cm3": {"300 K": 2.2e+20, "600 K": 4.4e+20, "900 K": 8.9e+20}, "fermi_level_above_the_conduction_band_bottom_eV": {"300 K": [0.09, 0.09, 0.1, 0.2], "600 K": [0.09, 0.09, 0.1, 0.17], "900 K": [0.09, 0.09, 0.1, 0.14]}, "conductivity_mass_in_electron_masses": {"300 K": [0.46, 0.46, 0.49, 0.83], "600 K": [0.75, 0.75, 0.77, 1.0], "900 K": [1.2, 1.2, 1.2, 1.4]}, "seebeck_mass_in_electron_masses": {"300 K": [1.2, 1.2, 1.2, 1.7], "600 K": [1.7, 1.7, 1.7, 2.2], "900 K": [2.3, 2.3, 2.3, 2.5]}, "highest_power_factor_over_relaxation_time_1e10_W_per_m_K2_s": {"300 K": 6.5, "600 K": 18, "900 K": 16}, "doping_at_that_power_factor_per_cm3": {"300 K": 1e+21, "600 K": 1e+21, "900 K": 1e+21}, "seebeck_coefficient_at_that_power_factor_microvolt_per_K": {"300 K": -43, "600 K": -71, "900 K": -64}, "overlap_of_these_bands_eV": 0.23}, "ground_state": {"method": "r²SCAN", "program": "dft", "energy_above_hull_meV_per_atom": 0, "magnetic_order": "none"}, "notes_on_the_results": {"notes": ["The undoped crystal's own electrons and holes change the coefficient by 10 μV/K or more up to 10²⁰ per cm³ at 300 K, up to 10²¹ at 600 K and up to 10²¹ at 900 K, and the second set's often at heavier doping and lower temperature too. Those values hang on the overlap, and on giving electrons and holes the same relaxation time. HSE06 gives these bands no gap.", "The bands have an overlap of 0.23 eV, against an overlap of 0.24 eV without spin–orbit coupling. A narrow gap or an overlap can change much with the method, and these results with it.", "Within 0.3 eV of their bottom, the conduction bands have minima at the zone-boundary point k = (0.5, 0, 0.5) (one valley, shared by 2 bands), at a point near k = (0, 0, 0.37) (2 valleys, 0.03 eV higher) and at a point near k = (0.22, 0.34, 0.38) (8 valleys, 0.25 eV higher). Here k is in the reciprocal axes of the conventional cell. Valleys with a barrier of under 15 meV between them count as one.", "If the real crystal has a gap, even HSE06 may leave it too narrow or closed, since the structure was relaxed without one, which can move the bonds that set it.", "The undoped values hang on the overlap, and the coefficient above all on the assumption that electrons and holes have the same relaxation time.", "The highest power factor is sought among the dopings of 10¹⁷ to 10²¹ per cm³ that give the coefficient the carriers' own sign, and leave the Fermi level within 0.5 eV of the overlap. At 300, 600 and 900 K it is still rising at one of those limits. At 300, 600 and 900 K its coefficient is under 100 μV/K in size, so the carriers' own conduction of heat would leave a poor thermoelectric.", "The remaining notes are on the crystal's structure and ground state.", "Learned potentials relaxed some other structures of this formula and put them higher, and DFT didn't calculate them, so one may still be lower."]}, "run_times": {"this_property": ["r²SCAN+SOC single point with band energies, 4 runs (12 atoms, 320 k-points): from 28 s (bands at 60 k-points) to 68 s (bands at 257 k-points) on 16 vCPUs (AMD EPYC), summing to 3.4 min.", "BoltzTraP2, band interpolation and Boltzmann transport (12 atoms, 15 bands, 753 irreducible k-points): 33 s on 4 vCPUs (Intel Xeon).", "BoltzTraP2, band interpolation and search for valleys (12 atoms, 15 bands, 753 irreducible k-points): 25 s on 4 vCPUs (Intel Xeon).", "Together these used 58 vCPU-minutes."]}}